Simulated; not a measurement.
{"material": "amorphous SiO₂/largely crystalline HfO₂ with an oxide layer of 50% Al and 50% Ra", "family": "dipole layers between amorphous silica and largely crystalline hafnia", "design": {"dopant": "Ra", "codopant": "Al", "share": 50}, "added_cations_1e14_per_cm2": {"Al": 3.63, "Ra": 3.63}, "method": "Learned potentials made this structure. NEP89 quenched the two films, and PET-MAD relaxed them, and then, with every mass set to 25 u, melted the middle of the stack at 5000 K, held it at 3200 K for 4.5 ps, cooled it to 1400 K in 9 ps and then to 100 K, and relaxed it. r²SCAN at 500 eV (PAW, Γ point, dipole correction) then relaxed it for up to 12 steps, towards 0.12 eV/Å. Atoms tagged 0 stayed where the potentials put them, and those tagged 2 moved as one body. The undoped stacks' and crystalline oxides' values were calculated beforehand in the DFT code, with the same PAW files. A threshold shift is the vacuum step of a blank, which is the same stack with a layer of HfO₂, less this stack's.", "check_against_measurements": "This method missed its check: for six elements, differences between mean shifts were 0.32 V off, where 0.25 was allowed and predicting no change gives 0.44. That supports a large change's direction, and not its size. The other quantities are unchecked. Measured with Al alone, in other stacks: +40 mV for each 10¹⁴/cm² (Suarez-Segovia et al., IEEE Electron Device Letters), and +0.12 V for 0.56 nm of its oxide (Zheng et al., IEEE Transactions on Electron Devices, 2022). No measured shift was compared for Ra.", "limits": "There is no silicon channel, gate metal or fixed charge, and the layer was put at the interface by hand. The potentials have no explicit long-range electrostatics. PET-MAD's energies favour large dipoles more than r²SCAN's do, so it probably exaggerates differences between layers. The slab's free faces can set its gap. The melt's height is fixed by an assumed volume for each oxide, which the added thickness mostly repeats.", "note": "This is one small glass. Its step scatters from glass to glass by 0.6 to 1.2 V, depending on the layer, so only the mean of many is a prediction. A state's shares are as the DFT code divides it among the atoms, and another division would give other shares.", "zero_of_the_shifts": "The blank only adds HfO₂ to HfO₂, which should shift nothing, yet its vacuum step lies 0.26 ± 0.05 V from that of the stack with no layer, for an unknown cause. So the zero of these shifts is unsure by about that much, and those from the blank were mostly more negative than the measured ones.", "threshold_shift_of_all_cells_V": {"mean": -0.494, "standard_error": 0.077, "cells": 127, "mean_from_the_stack_with_no_layer": -0.227}, "r2SCAN": {"vacuum_step_hafnia_less_silica_eV": -1.065, "slab_gap_eV": 3.829, "highest_filled_state_shares": {"Si": 0.0, "O": 0.95, "Hf": 0.01, "Ra": 0.03, "Al": 0.02}, "lowest_empty_state_shares": {"Si": 0.01, "O": 0.53, "Hf": 0.36, "Ra": 0.08, "Al": 0.02}, "threshold_shift_V": -0.408, "largest_force_left_eV_per_angstrom": 0.069, "dopants": {"Al": {"effective_coordination_number": 4.25, "oxygen_bond_angstrom": 1.807, "share_of_its_oxygens_on_Si": 0.21, "share_of_its_oxygens_on_Hf": 0.64}, "Ra": {"effective_coordination_number": 5.73, "oxygen_bond_angstrom": 2.786, "share_of_its_oxygens_on_Si": 0.3, "share_of_its_oxygens_on_Hf": 0.6}}, "Si_O_Si_bridges": 46, "oxygens_on_one_Si": 4, "O_O_bonds": 0}, "structure_from_the_learned_potentials": {"cell_angstrom": [10.5, 10.5, 29.0], "elements": "Si Si O O O O O Si O O Si O O O Si O O O Si O O Si Si O O O O Si O O O O Si O Si O Si O Si O O O O O Si O Si Si Si O O Si Si O O O O O O Si O O O O O Si O Si Si O Si O O O O Hf O Hf Hf Hf O O O O O O Hf Hf Hf O O O Hf Hf Hf O O O O O Hf O O O O Hf Hf O O Hf O Hf O O O Hf Hf O O O Hf Hf O O Hf O Hf Hf O Hf O Hf O O O O O O O O O O O O O Ra O Ra O O O Ra O Al O Al Al Ra O O O Al", "tags": "000111010100000011001001000110110001111011011111100000000101101100010110222122122112112112122112112122221111222212121212121111222122111111112222111111111111111111", "positions_angstrom": [[7.484, 8.54, 6.041], [7.099, 0.85, 6.03], [1.597, 6.34, 5.699], [3.987, 1.916, 10.039], [3.501, 4.429, 9.631], [5.635, 0.928, 11.831], [4.735, 9.194, 8.708], [1.969, 9.458, 11.425], [6.748, 2.186, 5.163], [9.666, 2.712, 11.238], [2.865, 2.581, 6.166], [6.34, 3.605, 7.274], [8.898, 7.745, 6.088], [1.711, 3.65, 5.729], [1.023, 4.974, 6.34], [5.766, 0.5, 6.929], [5.46, 4.51, 12.107], [6.474, 9.013, 11.639], [5.43, 6.338, 5.805], [4.28, 2.982, 5.526], [7.918, 7.917, 13.58], [6.027, 9.98, 8.18], [9.657, 0.68, 7.86], [9.905, 4.606, 17.707], [5.428, 6.012, 7.42], [2.886, 7.628, 7.656], [1.308, 4.886, 7.942], [4.084, 4.093, 12.859], [1.634, 6.245, 10.163], [9.919, 5.189, 6.148], [6.613, 0.21, 9.49], [8.961, 8.308, 11.079], [6.574, 5.019, 8.056], [10.076, 2.051, 8.654], [5.82, 3.424, 5.733], [10.014, 4.688, 9.624], [6.747, 0.017, 11.085], [3.709, 2.527, 12.613], [3.045, 5.598, 10.651], [6.456, 7.503, 5.375], [1.511, 2.872, 10.055], [7.023, 6.504, 11.584], [7.07, 8.876, 7.589], [2.853, 7.641, 15.133], [5.831, 5.625, 10.963], [6.39, 4.889, 9.645], [7.643, 7.934, 11.996], [4.102, 1.358, 11.538], [9.45, 9.81, 10.617], [3.097, 2.569, 7.765], [2.08, 8.963, 5.57], [1.762, 10.338, 6.4], [2.645, 7.499, 6.051], [8.332, 1.097, 7.05], [2.472, 10.2, 7.844], [7.482, 9.965, 5.229], [10.321, 6.966, 8.099], [2.5, 8.786, 10.052], [4.007, 6.961, 5.362], [0.542, 5.792, 9.029], [2.949, 0.244, 11.712], [2.395, 1.121, 5.645], [9.454, 10.034, 9.014], [4.435, 6.476, 10.723], [0.201, 0.15, 6.729], [9.241, 6.435, 6.978], [7.943, 5.784, 7.669], [10.35, 3.081, 9.884], [3.154, 8.936, 8.578], [0.456, 10.122, 11.171], [2.958, 2.94, 9.31], [5.884, 4.93, 5.077], [5.665, 4.164, 21.907], [5.667, 7.664, 21.9], [8.193, 0.67, 22.101], [0.126, 7.63, 19.798], [8.19, 7.668, 22.098], [4.409, 0.664, 23.484], [1.862, 1.224, 15.992], [9.658, 4.166, 23.496], [2.939, 7.661, 22.091], [1.763, 3.214, 15.252], [6.98, 5.989, 20.281], [0.418, 0.677, 21.902], [1.974, 4.092, 18.515], [1.6, 5.936, 20.272], [4.41, 4.162, 23.489], [5.786, 0.83, 19.728], [2.558, 9.351, 18.343], [5.698, 2.416, 23.864], [4.24, 4.349, 14.44], [0.414, 4.164, 21.913], [9.659, 7.667, 23.485], [8.44, 5.998, 17.97], [0.236, 4.178, 19.675], [3.259, 2.41, 23.918], [4.557, 5.647, 19.682], [9.698, 2.442, 19.452], [0.45, 9.419, 23.847], [6.868, 7.605, 18.126], [1.827, 9.415, 22.38], [0.416, 7.663, 21.902], [2.943, 0.667, 22.093], [3.26, 9.412, 23.905], [9.561, 5.873, 19.839], [0.097, 0.677, 19.729], [6.09, 4.188, 19.766], [7.016, 2.429, 20.295], [8.509, 5.922, 23.917], [9.662, 0.668, 23.487], [5.669, 0.674, 21.905], [1.823, 2.414, 22.392], [1.545, 9.422, 20.081], [5.698, 9.415, 23.851], [3.962, 0.268, 18.981], [7.075, 5.916, 22.389], [2.949, 2.29, 18.816], [8.19, 4.167, 22.11], [8.608, 6.438, 15.939], [3.26, 5.917, 23.915], [5.679, 7.489, 19.748], [7.077, 9.419, 22.388], [1.602, 2.319, 20.329], [4.721, 2.707, 19.501], [8.105, 9.345, 18.414], [1.581, 0.94, 18.159], [4.407, 7.661, 23.479], [1.822, 5.911, 22.392], [8.511, 9.418, 23.916], [2.906, 5.978, 18.645], [0.449, 5.919, 23.863], [7.074, 2.418, 22.394], [9.477, 7.781, 18.126], [10.404, 1.023, 15.528], [6.586, 9.37, 20.141], [4.049, 7.927, 18.554], [3.469, 5.288, 16.799], [9.71, 0.088, 17.911], [9.412, 9.429, 20.078], [1.555, 7.472, 18.255], [8.511, 2.417, 23.923], [5.698, 5.916, 23.856], [0.45, 2.414, 23.866], [2.939, 4.163, 22.107], [3.543, 2.295, 16.812], [5.179, 6.944, 15.417], [10.497, 8.579, 14.926], [8.508, 2.418, 16.995], [8.396, 9.318, 16.204], [1.531, 9.619, 16.599], [2.391, 0.165, 14.47], [0.672, 1.956, 12.931], [1.877, 8.554, 12.721], [10.174, 9.881, 16.274], [2.861, 4.977, 12.182], [3.346, 3.782, 15.865], [1.879, 8.926, 14.485], [0.861, 5.893, 15.608], [8.341, 0.277, 11.373], [6.965, 4.536, 17.996], [6.94, 0.538, 18.167], [8.773, 7.992, 15.092]]}, "structure_after_r2SCAN": {"cell_angstrom": [10.5, 10.5, 29.0], "elements": "Si Si O O O O O Si O O Si O O O Si O O O Si O O Si Si O O O O Si O O O O Si O Si O Si O Si O O O O O Si O Si Si Si O O Si Si O O O O O O Si O O O O O Si O Si Si O Si O O O O Hf O Hf Hf Hf O O O O O O Hf Hf Hf O O O Hf Hf Hf O O O O O Hf O O O O Hf Hf O O Hf O Hf O O O Hf Hf O O O Hf Hf O O Hf O Hf Hf O Hf O Hf O O O O O O O O O O O O O Ra O Ra O O O Ra O Al O Al Al Ra O O O Al", "tags": "000111010100000011001001000110110001111011011111100000000101101100010110222122122112112112122112112122221111222212121212121111222122111111112222111111111111111111", "positions_angstrom": [[7.484, 8.54, 6.041], [7.099, 0.85, 6.03], [1.597, 6.34, 5.699], [4.032, 1.939, 10.021], [3.511, 4.439, 9.602], [5.702, 0.938, 11.804], [4.735, 9.194, 8.708], [2.021, 9.462, 11.416], [6.748, 2.186, 5.163], [9.669, 2.718, 11.244], [2.865, 2.581, 6.166], [6.34, 3.605, 7.274], [8.898, 7.745, 6.088], [1.711, 3.65, 5.729], [1.023, 4.974, 6.34], [5.766, 0.5, 6.929], [5.526, 4.491, 12.063], [6.546, 9.018, 11.594], [5.43, 6.338, 5.805], [4.28, 2.982, 5.526], [7.998, 7.934, 13.561], [6.027, 9.98, 8.18], [9.657, 0.68, 7.86], [10.109, 4.565, 17.648], [5.428, 6.012, 7.42], [2.886, 7.628, 7.656], [1.308, 4.886, 7.942], [4.166, 4.082, 12.84], [1.653, 6.228, 10.168], [9.919, 5.189, 6.148], [6.638, 0.22, 9.466], [9.032, 8.304, 11.064], [6.574, 5.019, 8.056], [10.076, 2.051, 8.654], [5.82, 3.424, 5.733], [10.028, 4.683, 9.624], [6.812, 0.025, 11.059], [3.782, 2.519, 12.593], [3.079, 5.595, 10.648], [6.456, 7.503, 5.375], [1.525, 2.861, 10.047], [7.074, 6.52, 11.546], [7.07, 8.876, 7.589], [3.02, 7.673, 15.1], [5.877, 5.632, 10.955], [6.414, 4.883, 9.635], [7.711, 7.939, 11.983], [4.167, 1.36, 11.514], [9.51, 9.807, 10.607], [3.097, 2.569, 7.765], [2.08, 8.963, 5.57], [1.762, 10.338, 6.4], [2.645, 7.499, 6.051], [8.332, 1.097, 7.05], [2.472, 10.2, 7.844], [7.482, 9.965, 5.229], [10.321, 6.966, 8.099], [2.514, 8.76, 10.043], [4.007, 6.961, 5.362], [0.549, 5.79, 9.037], [3.016, 0.244, 11.657], [2.395, 1.121, 5.645], [9.483, 10.02, 8.999], [4.472, 6.472, 10.714], [0.201, 0.15, 6.729], [9.241, 6.435, 6.978], [7.943, 5.784, 7.669], [10.356, 3.075, 9.893], [3.154, 8.936, 8.578], [0.513, 10.128, 11.146], [2.973, 2.944, 9.311], [5.884, 4.93, 5.077], [5.886, 4.12, 21.848], [5.888, 7.62, 21.842], [8.414, 0.626, 22.042], [0.325, 7.6, 19.739], [8.411, 7.625, 22.039], [4.63, 0.62, 23.425], [1.995, 1.228, 15.937], [9.879, 4.122, 23.437], [3.16, 7.617, 22.032], [1.904, 3.215, 15.175], [7.182, 5.948, 20.239], [0.639, 0.633, 21.844], [2.185, 4.055, 18.484], [1.819, 5.912, 20.222], [4.631, 4.118, 23.431], [5.971, 0.788, 19.672], [2.744, 9.314, 18.268], [5.919, 2.372, 23.805], [4.388, 4.329, 14.406], [0.635, 4.12, 21.854], [9.88, 7.623, 23.426], [8.658, 5.957, 17.89], [0.428, 4.144, 19.58], [3.48, 2.366, 23.86], [4.782, 5.6, 19.569], [9.906, 2.412, 19.436], [0.671, 9.375, 23.788], [7.058, 7.559, 18.078], [2.048, 9.371, 22.321], [0.637, 7.619, 21.844], [3.164, 0.623, 22.035], [3.481, 9.368, 23.846], [9.774, 5.843, 19.786], [0.302, 0.655, 19.669], [6.305, 4.146, 19.699], [7.213, 2.377, 20.239], [8.73, 5.878, 23.859], [9.883, 0.624, 23.429], [5.89, 0.63, 21.846], [2.044, 2.37, 22.334], [1.759, 9.385, 20.018], [5.919, 9.371, 23.793], [4.145, 0.233, 18.928], [7.296, 5.873, 22.331], [3.152, 2.253, 18.744], [8.411, 4.123, 22.051], [8.756, 6.444, 15.884], [3.481, 5.873, 23.857], [5.883, 7.441, 19.684], [7.298, 9.375, 22.329], [1.832, 2.258, 20.277], [4.942, 2.668, 19.39], [8.294, 9.304, 18.379], [1.77, 0.909, 18.1], [4.628, 7.618, 23.421], [2.043, 5.867, 22.333], [8.732, 9.374, 23.857], [3.099, 5.956, 18.583], [0.67, 5.875, 23.805], [7.295, 2.374, 22.336], [9.67, 7.752, 18.083], [10.548, 1.02, 15.487], [6.796, 9.323, 20.104], [4.239, 7.894, 18.51], [3.599, 5.279, 16.737], [9.892, 0.06, 17.883], [9.614, 9.394, 20.048], [1.74, 7.444, 18.186], [8.732, 2.373, 23.865], [5.919, 5.872, 23.797], [0.671, 2.37, 23.808], [3.16, 4.119, 22.048], [3.702, 2.295, 16.737], [5.355, 6.943, 15.474], [10.634, 8.58, 14.884], [8.602, 2.33, 16.953], [8.558, 9.314, 16.179], [1.695, 9.617, 16.529], [2.541, 0.174, 14.417], [0.82, 1.95, 12.881], [1.947, 8.571, 12.71], [10.325, 9.879, 16.23], [2.927, 4.953, 12.17], [3.463, 3.781, 15.813], [2.015, 8.94, 14.487], [1.038, 5.92, 15.511], [8.401, 0.28, 11.343], [7.188, 4.499, 17.949], [7.091, 0.463, 18.113], [8.918, 8.0, 15.051]]}, "run_times": ["melt and quench of 2 cells with the learned potential PET-MAD, 64 runs (162 atoms): 1,942 to 4,843 s each on 4 vCPUs (AMD EPYC, Intel Xeon).", "r²SCAN relaxation, 128 runs (162 atoms): 213 to 3,487 s each on 16 vCPUs (AMD EPYC, Intel Xeon).", "HSE06 single point, 4 runs (162 atoms): 489 to 642 s each on 16 vCPUs (AMD EPYC)."]}